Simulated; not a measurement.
{"formula": "C", "space_group": "Fd-3m", "property": "self-trapping of a carrier as a small polaron", "of": {"carrier": "hole"}, "method": {"name": "r²SCAN supercell at one k-point, searched from several distortions in PBEsol, with the carrier's self-interaction avoided by taking its energy from an orbital of the distorted, neutral cell and its forces from a run with a twentieth of it", "program": "VASP 6.6.1, with our DFT code for the permittivities", "known_error": "In 34 cases in oxides and halides, of which only three were free holes, it agreed with measurement on whether a carrier traps itself."}, "notes": ["The remaining notes are on the crystal's structure and ground state.", "A real form can lie above another if it is made at high pressure or temperature. DFT can also misrank two forms, as r²SCAN puts rutile above anatase, and hcp Co above bcc.", "The gap in r²SCAN is typically 20 to 30% too narrow, by our tests."], "caution": "The crystal's structure or ground state is in some doubt; see the notes after the results.", "structure": {"origin_choice": 2, "cell": {"a": 3.56}, "sites": [["C", "8a", 0.125, 0.125, 0.125]], "relaxed_in": "r²SCAN", "starting_structure": "a measured one from the Crystallography Open Database"}, "values": {"trapping_energy_eV": 0.0}, "ground_state": {"method": "r²SCAN", "program": "our DFT code", "energy_above_hull_meV_per_atom": 113, "magnetic_order": "none"}, "notes_on_the_results": {"notes": ["The supercell has 128 atoms, and its images lie 10.1 Å apart. In that cell, at one mean-value k-point, away from Γ, VASP relaxed two starting distortions with PBEsol, in which none bound the hole, and then the likeliest of them with r²SCAN. In r²SCAN, at that k-point, the undistorted cell's highest filled orbital is 100% on C, counting only what lies within spheres about the atoms.", "No self-trapped hole was found. From the likeliest starting structure it spread too far to count as localised in both functionals, even when the forces that it exerts on the atoms were artificially increased. So the trapping energy is given as 0. A large polaron, wider than the cell, isn't ruled out.", "The remaining notes are on the crystal's structure and ground state.", "Another structure of this formula, a measured one (COD 1200018) in space group R-3m, whose strongest bonds, judged by their lengths, form layers, lies 113 meV per atom below the crystal."]}, "run_times": {"this_property": ["Our DFT code, r²SCAN single point (2 atoms, 9×9×9 k-mesh): 3 s on 4 vCPUs (AMD EPYC).", "Our DFT code, r²SCAN DFPT Γ-point phonons, permittivity and Born charges with their ground state (2 atoms, 9×9×9 k-mesh, 9×9×9 k-mesh for the density and further k-points of its own for the field's response): 4 s on 4 vCPUs (AMD EPYC)."]}}